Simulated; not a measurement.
{"formula": "Ca3IrIn3Ge2", "space_group": "P-62m", "property": "Mössbauer parameters", "of": {"nucleus": "193Ir"}, "method": {"name": "r²SCAN", "program": "dft", "known_error": "These runs use's own PAW data, which differ from the ground state's."}, "notes": ["Spin–orbit coupling is left out, which can move the gradients at and beside Ir and In. In our tests it moved some heavy elements' by next to nothing, and Bi's in Bi₂Se₃ by over half."], "structure": {"cell": {"a": 7.333, "c": 4.397}, "sites": [["Ca", "3f", 0.413, 0, 0], ["Ir", "1a", 0, 0, 0], ["In", "3g", 0.7577, 0, 0.5], ["Ge", "2d", "1/3", "2/3", 0.5]], "relaxed_in": "r²SCAN", "starting_structure": "a calculated one from the Alexandria database"}, "values": {"sites": {"Ir": {"isomer_shift_mm_per_s": -0.07, "quadrupole_splitting_mm_per_s": 1.01, "Vzz_1e21_V_per_m2": 6.54, "asymmetry": 0, "Vzz_axis": "along c"}}}, "ground_state": {"method": "r²SCAN", "program": "dft", "energy_above_hull_meV_per_atom": 34, "magnetic_order": "none"}, "notes_on_the_results": {"notes": ["The parameters are for atoms at rest. Velocities are for the γ ray of 73 keV. The splitting has the sign of eQVzz, for the ground level's tabulated quadrupole moment Q of +751 mb (Stone, IAEA, INDC(NDS)-0833, 2021).", "By Löwdin's projections in the DFT code, Ir's d orbitals hold 8.26 electrons, and dxy + dx²−y² − (dxz + dyz)/2 − dz² is +0.14, with z along the axis of Vzz. These counts move charge from anions to cations, so they compare only between sites with like neighbours, and to about 0.03 electron. A positive imbalance makes Vzz more positive, but uneven p orbitals, which aren't counted, often outweigh it.", "The isomer shift is against Ir metal, from the density at the nucleus by a straight line that is fitted to the measured shifts of 7 sites. So few sites make the known error itself unsure, and five of them are complex ions, which we calculated in salts of our own choice."]}, "run_times": {"this_property": ["r²SCAN single point with electric field gradients (9 atoms, 2,299 k-points): 3.3 min on 4 vCPUs (Intel Xeon).", "r²SCAN single point with electric field gradients on a coarser k-mesh as a check (9 atoms, 1,215 k-points): 24 s on 4 vCPUs (Intel Xeon).", "r²SCAN single point (9 atoms, 539 k-points): 32 s on 4 vCPUs (AMD EPYC).", "Together these used 17 vCPU-minutes."]}}